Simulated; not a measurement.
{"formula": "Zr4N5", "space_group": "C2/m", "property": "surface energy and work function", "of": {"face": "(1 0 1)", "termination": "Zr, with Zr at 0.09 Å and 5 N at 0.22 Å beneath it as cut"}, "method": {"name": "r²SCAN on a slab", "program": "dft", "known_error": "In our r²SCAN tests, work functions were 0.2 eV too low on average and up to 0.7 (37 faces of 16 crystals), and five elements' mean surface energies within 21% of measurement; compounds' are untested."}, "notes": ["The surface stress is rough: in our test on one face of a metal, it went from 0.8 to 1.9 N/m with the mesh and the thickness.", "The cut breaks 22.4 Zr–Zr (3.21 to 3.41 Å) and 14.9 Zr–N (2.10 to 2.45 Å) bonds per nm², for the two new faces together.", "The slab is bare and stoichiometric. A learned potential (PET-OMat) chose its cut and starting positions, from which r²SCAN relaxed it. A reconstruction may have been missed, and no other thickness was tried."], "structure": {"cell": {"a": 10.78, "b": 3.224, "c": 8.121, "beta": 122.56}, "sites": [["Zr", "4i", 0.2327, 0, 0.3178], ["Zr", "4i", 0.4151, 0, 0.1161], ["N", "2a", 0, 0, 0], ["N", "4i", 0.1975, 0, 0.8112], ["N", "4i", 0.3757, 0, 0.6233]], "relaxed_in": "r²SCAN", "starting_structure": "a calculated one from the Open Quantum Materials Database", "slab": {"atoms": 45, "thickness_A": 11.1, "surface_cell": {"a": 3.22, "b": 16.62, "gamma": 90.0}}}, "values": {"surface_energy_J_per_m2": 1.41, "work_function_eV": 2.87, "tensile_surface_stress_averaged_over_directions_N_per_m": 0.1, "outer_atoms_move_out_from_slab_middle_A": {"Zr": -0.18}}, "ground_state": {"method": "r²SCAN", "program": "dft", "energy_above_hull_meV_per_atom": 0, "magnetic_order": "none"}, "run_times": {"this_property": ["The learned potential PET-OMat, first guess at the structure, which DFT may not use (9 atoms): 17 s on 4 vCPUs (AMD EPYC).", "The learned potential PET-OMat, screening and relaxations of candidate slabs, 3 runs (at most 112 atoms): from 48 s (1 face) to 2.4 min (16 faces) on 16 vCPUs, summing to 4.1 min.", "r²SCAN relaxation in a fixed cell (36 atoms, 36 k-points, cell with vacuum, 6 steps): 42 s on 16 vCPUs (AMD EPYC).", "r²SCAN single point, 2 runs: 31 s (36 atoms, 85 k-points, cell with vacuum) and 40 s (9 atoms, 2,040 k-points) on 16 vCPUs.", "r²SCAN single point, 2 runs (9 atoms): 51 s (1,785 k-points) and 53 s (1,856 k-points) on 4 vCPUs.", "r²SCAN relaxation in a fixed cell (45 atoms, 36 k-points, cell with vacuum, 7 steps): 40 s on 16 vCPUs (AMD EPYC).", "r²SCAN relaxation in a fixed cell (45 atoms, 30 k-points, cell with vacuum, 7 steps): 5 s on one H100 GPU.", "r²SCAN single point, 2 runs (45 atoms, cell with vacuum): 34 s (64 k-points) and 37 s (68 k-points) on 16 vCPUs (AMD EPYC).", "Together these used 2.2 vCPU-hours and 5 s of an H100.", "These runs were for 3 cuts of its faces together."]}}